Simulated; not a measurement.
{"formula": "Ag3SbS4", "space_group": "Pmn2_1", "property": "Seebeck coefficient against doping and temperature", "of": {"carriers": "holes"}, "method": {"name": "Boltzmann equation at a constant relaxation time, on r²SCAN's bands with spin–orbit coupling", "program": "The DFT code and BoltzTraP2 26.3.1", "known_error": "In our tests on 18 doped crystals with gaps under 1 eV in r²SCAN, it missed 76 measured coefficients by 24 μV/K in the median, and nine in ten by under 100. Our checks add no k-points between the lines that a note describes, so a value can occasionally be off by several times what they show, above all where many bands cross near an edge, as in a supercell."}, "notes": ["The undoped values hang on the gap, and the coefficient above all on the assumption that electrons and holes have the same relaxation time. At 300 K they hold only for a perfect crystal, since a real one's defects can outnumber so few carriers.", "Each mass is that of one parabolic band with as many holes and the same conductivity or Seebeck coefficient. Those are of the holes alone, and count the undoped crystal's own among them.", "The values without an axis are for grains of all orientations side by side.", "While one sign of carrier conducts, the coefficient depends on how the relaxation time changes with energy, and not on its length. The second set of values has scattering in proportion to the density of states, which in doped crystals missed measurements by more, nearly always falling short, and sometimes had the wrong sign.", "Doping only moves the Fermi level in the static crystal's bands, which is crude at 10²¹ per cm³. Phonon drag and polarons are left out, and whether the crystal can be so doped or so heated isn't calculated.", "The remaining notes are on the crystal's structure and ground state.", "r²SCAN puts Cu's and Ag's filled d levels too high, so such a compound's gap is typically 0.6 to 1.1 eV too narrow, and can close."], "caution": "Some of these results are doubtful; see the notes after them.", "structure": {"cell": {"a": 8.063, "b": 7.106, "c": 6.762}, "sites": [["Ag", "2a", 0, 0.1532, 0], ["Ag", "4b", 0.2424, 0.3209, 0.4792], ["Sb", "2a", 0, 0.8233, 0.4928], ["S", "2a", 0, 0.1339, 0.6206], ["S", "2a", 0, 0.8206, 0.1428], ["S", "4b", 0.2404, 0.6618, 0.6065]], "relaxed_in": "r²SCAN", "starting_structure": "a calculated one from the Open Quantum Materials Database"}, "values": {"net_doping_per_cm3": [1e+18, 1e+19, 1e+20, 1e+21], "seebeck_coefficient_microvolt_per_K": {"300 K": [512, 319, 165, 77], "600 K": [411, 467, 284, 135], "900 K": [-196, 278, 347, 174]}, "seebeck_coefficient_with_scattering_by_density_of_states_microvolt_per_K": {"300 K": [418, 225, null, 29], "600 K": [-446, 259, 166, 55], "900 K": [-278, -343, 115, 86]}, "seebeck_coefficient_by_axis_microvolt_per_K": {"a": {"300 K": [null, 296, 145, 74], "600 K": [467, 447, 266, 125], "900 K": [-154, 320, 330, 159]}, "b": {"300 K": [539, 344, 174, 75], "600 K": [305, 472, 288, 142], "900 K": [-245, 193, 355, 188]}, "c": {"300 K": [563, 369, 203, 84], "600 K": [400, 501, 314, 144], "900 K": [-198, 286, 366, 184]}}, "conductivity_over_relaxation_time_1e18_per_ohm_m_s": {"300 K": [0.027, 0.26, 2.1, 16], "600 K": [0.024, 0.19, 1.8, 15], "900 K": [0.25, 0.21, 1.5, 13]}, "conductivity_over_relaxation_time_by_axis_1e18_per_ohm_m_s": {"a": {"300 K": [null, 0.48, 3.5, 22], "600 K": [0.035, 0.29, 2.7, 20], "900 K": [0.27, 0.28, 2.1, 17]}, "b": {"300 K": [0.015, 0.14, 1.4, 9.7], "600 K": [0.017, 0.12, 1.1, 9.3], "900 K": [0.23, 0.16, 0.96, 8.6]}, "c": {"300 K": [0.015, 0.15, 1.5, 17], "600 K": [0.021, 0.16, 1.6, 15], "900 K": [0.24, 0.2, 1.4, 14]}}, "undoped_seebeck_coefficient_microvolt_per_K": {"300 K": -661, "600 K": -346, "900 K": -232}, "undoped_seebeck_coefficient_with_scattering_by_density_of_states_microvolt_per_K": {"300 K": -850, "600 K": -410, "900 K": -260}, "undoped_seebeck_coefficient_by_axis_microvolt_per_K": {"a": {"300 K": null, "600 K": -288, "900 K": -202}, "b": {"300 K": -768, "600 K": -393, "900 K": -265}, "c": {"300 K": -759, "600 K": -363, "900 K": -232}}, "undoped_conductivity_over_relaxation_time_1e18_per_ohm_m_s": {"300 K": 7.2e-05, "600 K": 0.031, "900 K": 0.29}, "undoped_conductivity_over_relaxation_time_by_axis_1e18_per_ohm_m_s": {"a": {"300 K": null, "600 K": 0.033, "900 K": 0.31}, "b": {"300 K": 6.8e-05, "600 K": 0.029, "900 K": 0.28}, "c": {"300 K": 6.8e-05, "600 K": 0.03, "900 K": 0.29}}, "undoped_carriers_of_each_sign_per_cm3": {"300 K": 330000000000000.0, "600 K": 1.7e+17, "900 K": 2.1e+18}, "fermi_level_below_the_valence_band_top_eV": {"300 K": [-0.09, -0.03, 0.05, 0.18], "600 K": [-0.25, -0.13, -0.01, 0.16], "900 K": [-0.38, -0.27, -0.09, 0.12]}, "conductivity_mass_in_electron_masses": {"300 K": [1.1, 1.1, 1.3, 1.8], "600 K": [1.5, 1.5, 1.6, 1.9], "900 K": [1.9, 1.9, 1.9, 2.2]}, "seebeck_mass_in_electron_masses": {"300 K": [1.2, 1.2, 1.5, 2.7], "600 K": [1.9, 1.9, 2.1, 2.6], "900 K": [2.3, 2.3, 2.4, 2.5]}, "highest_power_factor_over_relaxation_time_1e10_W_per_m_K2_s": {"300 K": 9.6, "600 K": 27, "900 K": 40}, "doping_at_that_power_factor_per_cm3": {"300 K": 1e+21, "600 K": 1e+21, "900 K": 1e+21}, "seebeck_coefficient_at_that_power_factor_microvolt_per_K": {"300 K": 77, "600 K": 135, "900 K": 174}, "with_a_coefficient_of_at_least_100_microvolt_per_K": {"highest_power_factor_over_relaxation_time_1e10_W_per_m_K2_s": {"300 K": 9.1}, "doping_at_that_power_factor_per_cm3": {"300 K": 5e+20}, "seebeck_coefficient_at_that_power_factor_microvolt_per_K": {"300 K": 101}}, "gap_of_these_bands_eV": 0.51}, "ground_state": {"method": "r²SCAN", "program": "dft", "energy_above_hull_meV_per_atom": 9, "magnetic_order": "none"}, "notes_on_the_results": {"notes": ["The undoped crystal's own electrons and holes change the coefficient by 10 μV/K or more up to 10¹⁸ per cm³ at 600 K and up to 10¹⁹ at 900 K, and the second set's often at heavier doping and lower temperature too. Those values, of which some even have their sign reversed, hang on the gap, and on giving electrons and holes the same relaxation time. r²SCAN usually makes a gap too narrow. HSE06 gives these bands a gap of 1.20 eV.", "The bands have a gap of 0.51 eV, against a gap of 0.52 eV without spin–orbit coupling.", "Within 0.3 eV of their top, the valence bands have maxima at Γ (one valley), at the zone-boundary point k = (0, 0.5, 0) (one valley, 0.09 eV lower), at Γ (one valley, 0.10 eV lower), at Γ (one valley, in one spin–orbit branch, 0.15 eV lower) and further off at other points. Here k is in the reciprocal axes of the conventional cell. Valleys with a barrier of under 15 meV between them count as one. Where the coupling parts the spins, a valley that is named for a point may lie beside it. Where two bands cross, the interpolation can make the crossing look like a valley.", "The sums count the calculated bands' states within 1.2 eV of the band edges, with BoltzTraP2's limit on the Fermi function's argument (fd._FD_XMAX) set to 60. For the second set, our script finds the mean squared velocity at each energy in bins of 0.005 meV, on up to eight randomly shifted k-meshes.", "BoltzTraP2 interpolated the bands from 395 k-points that symmetry leaves distinct, and misses further points near the edges by about 1 meV. The crystal's lattice planes lie up to 8.1 Å apart, so each k-point near a band edge was put on a line of 12 across the zone, at right angles to those planes. As a check, the sums were repeated with lines of half as many, and with a Fourier series that is smoother from one line to the next, each time with other random shifts. That changes the given tables of Seebeck coefficients and conductivities by 5% or less, with a coefficient's size taken as at least 86 μV/K and at most 500. Any that it changes by over 5%, or doesn't give, is null, as is an axis's coefficient wherever its conductivity is. So is any mass or power factor that rests on one, or itself changes by over 10%, or whose best doping isn't settled.", "The highest power factor is sought among the dopings of 10¹⁷ to 10²¹ per cm³ that give the coefficient the carriers' own sign, and leave the Fermi level within 0.5 eV of the gap. At 300, 600 and 900 K it is still rising at one of those limits. At 300 K its coefficient is under 100 μV/K in size, so the carriers' own conduction of heat would leave a poor thermoelectric."]}, "run_times": {"this_property": ["r²SCAN+SOC single point with band energies, 4 runs (16 atoms, 48 k-points): from 26 s (bands at 4 k-points) to 81 s (bands at 69 k-points) on 16 vCPUs (AMD EPYC), summing to 3.3 min.", "r²SCAN+SOC single point with band energies, 2 runs (16 atoms, 48 k-points, bands at 148 k-points): 4.6 to 5.0 min each on 16 vCPUs (Intel Xeon).", "BoltzTraP2, band interpolation and Boltzmann transport, 3 runs (16 atoms, 24 bands): from 23 s (395 irreducible k-points) to 30 s (263 irreducible k-points) on 4 vCPUs (AMD EPYC), summing to 83 s.", "BoltzTraP2, band interpolation and search for valleys (16 atoms, 24 bands, 105 irreducible k-points): 5 s on 4 vCPUs (AMD EPYC).", "Together these used 3.5 vCPU-hours."]}}